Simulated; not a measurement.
{"formula": "BaScCo4P4", "space_group": "P4/mmm", "property": "Bader charges", "method": {"name": "r²SCAN, with Bader's analysis of the density", "program": "our DFT code", "known_error": "In our tests on over 100 crystals, our DFT code's and VASP's mean charges of an element differed by 0.01 e in the median, and by about 0.3 e at most, in perchlorates, where our DFT code's match a calculation with all the electrons."}, "notes": ["Sites are numbered by element in the order of the structure's list, and are given only where an element's atoms differ by 0.05 e or more.", "A Bader charge is not an oxidation state: in a salt it's usually smaller, and in an alloy it also counts how the atoms share the space.", "Our own script averages the atoms' charges, and gives any maximum of the density on a bond between two like atoms of a non-metal or metalloid to those atoms.", "Electrons between the atoms, as in an electride, count as an atom's unless the density has a maximum there.", "The remaining notes are on the crystal's structure and ground state.", "r²SCAN puts the magnetic metals Cr, Fe and Co too low in energy beside many of their compounds, so one that has been made can seem unstable, most of all where that element is among its competing phases.", "r²SCAN can give a metal moments that are too large, or that the real one lacks, and can choose the wrong order."], "caution": "The crystal's structure or ground state is in some doubt; see the notes after the results.", "values": {"mean_charges_e": {"Ba": 1.28, "Sc": 1.62, "Co": 0.05, "P": -0.78}, "charges_of_unlike_sites_e": {"P1": -0.72, "P2": -0.83}, "mean_basin_volumes_Å3": {"Ba": 24.5, "Sc": 10.5, "Co": 11.4, "P": 17.8}}, "structure": {"cell": {"a": 3.761, "c": 10.761}, "sites": [["Ba", "1a", 0, 0, 0], ["Sc", "1d", 0.5, 0.5, 0.5], ["Co", "4i", 0, 0.5, 0.2914], ["P", "2g", 0, 0, 0.3935], ["P", "2h", 0.5, 0.5, 0.1835]], "relaxed_in": "r²SCAN", "starting_structure": "a calculated one, made by putting other elements into a structure from the Materials Project or the Crystallography Open Database and relaxing it with the learned potential PET-OMat"}, "ground_state": {"method": "r²SCAN", "program": "our DFT code", "energy_above_hull_meV_per_atom": 22, "magnetic_order": "ferromagnetic", "kind_of_order_is_decided_in_this_method": false}, "notes_on_the_results": {"notes": ["The remaining notes are on the crystal's structure and ground state.", "The magnetic order is undecided, since the lowest states are too close to rank with confidence."]}, "run_times": {"this_property": ["Our DFT code, r²SCAN single point with Bader charges (10 atoms, 800 k-points, spin-polarised): 45 s on 16 vCPUs (AMD EPYC)."]}}